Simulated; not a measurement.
{"formula": "Rb3MgGe2Br9", "space_group": "P-3m1", "property": "refractive index and optical absorption", "method": {"name": "r²SCAN+rVV10 by independent particles, moved to HSE06's gap, without excitons, local fields, phonons or spin–orbit coupling", "program": "dft", "known_error": "In our tests on 54 crystals with direct gaps over 1.2 eV, it missed the refractive index measured below the gap by 3% on average, while Abbe numbers were about a quarter too high, and absorption near the edge was often only half the measured."}, "notes": ["The onsets share the error of HSE06's gap. In our tests on 31 oxides and halides of Zn, Cd, Ga, In, Ge, Sn or Sb, HSE06's gap was nearly always narrower than the measured one, by 0.55 eV on average.", "The remaining notes are on the crystal's structure and ground state.", "The gap of a halide in r²SCAN+rVV10 is typically 25 to 35% too narrow, by our tests."], "structure": {"cell": {"a": 7.659, "c": 9.378}, "sites": [["Rb", "1a", 0, 0, 0], ["Rb", "2d", "1/3", "2/3", 0.3398], ["Mg", "1b", 0, 0, 0.5], ["Ge", "2d", "1/3", "2/3", 0.8323], ["Br", "3e", 0.5, 0, 0], ["Br", "6i", 0.1629, 0.8371, 0.663]], "relaxed_in": "r²SCAN+rVV10", "starting_structure": "a calculated one from the Alexandria database"}, "values": {"refractive_index_at_long_wavelengths": 2.13, "electronic_permittivity": 4.55, "refractive_index_at_589_nm": 2.32, "refractive_index_at_589_nm_by_polarisation": {"across c": 2.32, "along c": 2.33}, "birefringence_at_long_wavelengths": 0.002, "birefringence_at_589_nm": 0.01, "abbe_number": null, "onset_of_direct_absorption_at_1_per_μm_eV": 2.6, "onset_above_band_gap_eV": 0.09, "onset_of_direct_absorption_at_10_per_μm_eV": 2.98, "direct_absorption_at_589_nm_per_μm": 0, "efficiency_of_an_ideal_solar_cell_0.5_μm_thick_by_direct_absorption_percent": 9.8}, "ground_state": {"method": "r²SCAN+rVV10", "program": "dft", "energy_above_hull_meV_per_atom": 37, "magnetic_order": "none"}, "notes_on_the_results": {"notes": ["Every transition is moved up by 0.38 eV, which makes the least direct gap 2.57 eV, as in HSE06. The band gap in HSE06 is 2.51 eV, and without phonons nothing is absorbed between the two.", "The transition across r²SCAN+rVV10's least direct gap, at Γ, is allowed: its Kane energy 2|p|²/m is 2.60 eV, as a mean over polarisations (0.00 across c and 7.8 along c).", "Some polarisation reaches 1 per μm at 2.57 eV, and at 2.91 eV all of them do, a spread of 0.34 eV. By axis, it is first reached at 2.91 eV across c and 2.57 eV along c.", "Up to 10 eV, the mean ε₂, smoothed by 0.1 eV, has 5 peaks, of which the lowest in energy and the most prominent are 5.6 at 3.6 eV, 6.0 at 4.0 eV, 3.6 at 5.4 eV and 5.7 at 8.5 eV.", "The mean index rises by 0.2462 from 656 to 486 nm, for an Abbe number of 5.4, which doesn't count, since the crystal absorbs at or near those wavelengths.", "Sunlight (AM1.5G) offers 6.1 mA/cm² above the band gap of 2.51 eV, of which a film 500 nm thick on a mirror, with no reflection at its front, absorbs 4.8 by direct transitions. With only the radiative loss of a perfect absorber with that gap, a film's efficiency would be 9.8%."]}, "run_times": {"this_property": ["HSE06 single point with band energies (15 atoms, 18 k-points, bands at 4 k-points): 36 s on 16 vCPUs (Intel Xeon).", "r²SCAN+rVV10 single point with independent-particle optics (15 atoms, 36 k-points, 147 bands, k·p interpolation between the k-points): 70 s on 4 vCPUs (Intel Xeon).", "r²SCAN+rVV10 single point with independent-particle optics (15 atoms, 36 k-points, 1 k-point for the optics, 30 empty bands): 39 s on 4 vCPUs (Intel Xeon).", "Together these used 17 vCPU-minutes."]}}